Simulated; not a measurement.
{"material": "amorphous Zr₀.₆Ge₀.₄O₂ on Si", "family": "amorphous insulators on silicon, germanium and other cubic channels", "design": {"channel": "Si", "host": "Zr", "guest": "Ge", "share": 0.4, "nitrogen": 0}, "what": "one periodic stack of amorphous Zr₀.₆Ge₀.₄O₂ and Si(001), with two interfaces", "formula": "Zr24Ge16O96Si88", "method": "A stack is periodic, with two abrupt interfaces on Si(001), and has no native oxide, interlayer, hydrogen or fixed charge. The insulator has just enough extra anions to take the electrons of the faces' cut bonds. The insulator was melted and quenched between the faces by the learned potential PET-MAD, with every mass set to 25 u, under restraints that keep the channel whole, its back bonds free of anions, the anions apart and the film unpolarised. Then r²SCAN relaxed it for up to about eight steps at one k-point, with the channel's inner planes held, and lined up the two sides by the potentials at their atoms. The insulator's edges are medians over 6 cells of the glass alone, which PET-MAD quenched and r²SCAN relaxed. They are from PBE0 with 1/ε∞ of exact exchange, in one snapshot of PET-MAD's zero-point and 300 K vibrations. The channel's edges are HSE06's at r²SCAN's lattice, with the valence edge raised as spin–orbit coupling raises r²SCAN's. The code is our DFT code, but for the channel's lattice and spin–orbit shift and the glass's ε∞, which are VASP's.", "check_against_measurements": {"summary": "This method failed its check, against internal photoemission from one group on 12 channels and photoemission from seven groups on silicon. Between channels, a change in the insulator's conduction edge over the channel's valence edge was 0.68 eV off (root mean square), where 0.5 was allowed and predicting no change gives 0.70. A change of insulator was 0.69 eV off for electrons, against 0.64, and 0.87 for holes, against 0.92. Without silica, both were about twice as far off as predicting no change. Against internal photoemission, the conduction edges of insulators other than silica lay 0.5 eV too low on silicon, on average, and 0.5 eV too high on germanium. Barriers for holes were 0.7 eV too high on average, and Al₂O₃'s and HfO₂'s on silicon 0.9 to 2.3 eV too high. Nine of the alloy channels weren't compared, SiGe among them. The channel's gap, which the barrier for electrons subtracts, is unchecked, as are the density, the permittivity and the bonds.", "properties": {}}, "caveats": ["The potential feels no long-range field, and it sets where the ions near the interface end up, and so the interface's dipole. Melting eight pairs again in r²SCAN moved their mean barriers by up to 0.7 eV, and the standard errors leave that out.", "A stack has a gap if r²SCAN gives it over 0.3 eV at its one k-point. The others are averaged in, and the mean is unsound if they are the majority.", "By our own rule, a cell is partly crystallised if its cations' strongest Bragg peak is over half a perfect crystal's. Glassy ones have 0.15 to 0.4 of it, and some lie between.", "The hybrid's gaps of these glasses can miss those of real films by about 2 eV either way. Silica's is 9.9 eV against a measured 8.9 (Afanas'ev and Stesmans, 2000)."], "why_null": "On silicon, melts by this potential put the conduction edges of Al₂O₃, AlN and ZrO₂ 0.9 to 1.7 eV below those from internal photoemission, so such melts' barriers are left null where the cations are mostly Al or mostly Zr.", "against_photoemission": "This very pair wasn't compared. In the check's ZrO₂ on Si, the insulator's conduction edge over the channel's valence edge is 0.57 eV below the median of 3 series of measurements (whose values span 1.0 eV), and the barrier for holes is 0.30 eV above the median of 3 series of measurements (whose values span 0.6 eV). This design may miss by another amount.", "this_stack": {"electron_barrier_ev": null, "hole_barrier_ev": null, "r2scan_gap_at_one_k_point_ev": 0.843}, "mean_of_all_stacks": {"electron_barrier_ev": null, "hole_barrier_ev": null, "percent_with_a_gap": 60.0}, "partly_crystallised": false, "strongest_bragg_peak_of_the_cations": 0.266, "mean_atom_of_the_channel_faces": {"bonds_to_insulator_anions": 2.125, "bonds_to_insulator_cations": 0.0, "bonds_along_the_face": 0.0, "share_with_under_four_bonds": 0.0}, "largest_force_left_ev_angstrom": 1.283, "quench_ps": 14.7, "structure_from_learned_potential": {"lattice_angstrom": [[10.88, 0.0, 0.0], [0.0, 10.88, 0.0], [0.0, 0.0, 31.704]], "sites_fractional": [["Si", 0.9882, 0.9848, 0.4339], ["Si", 0.2741, 0.276, 0.4308], ["Si", 0.0266, 0.5191, 0.4308], ["Si", 0.224, 0.7315, 0.4291], ["Si", 0.5236, 0.0185, 0.4271], ["Si", 0.6689, 0.2509, 0.4469], ["Si", 0.4758, 0.4824, 0.4255], ["Si", 0.788, 0.7713, 0.4314], ["Si", 0.1296, 0.3763, 0.3873], ["Si", 0.3773, 0.1286, 0.3873], ["Si", 0.1219, 0.8781, 0.3868], ["Si", 0.3698, 0.6288, 0.386], ["Si", 0.6183, 0.3692, 0.3864], ["Si", 0.893, 0.1101, 0.3834], ["Si", 0.6302, 0.8674, 0.389], ["Si", 0.8811, 0.6232, 0.3878], ["Si", 0.0025, 0.2528, 0.3442], ["Si", 0.2509, 0.0016, 0.3447], ["Si", 0.0003, 0.7501, 0.3432], ["Si", 0.2497, 0.5009, 0.3427], ["Si", 0.4982, 0.2483, 0.3421], ["Si", 0.7495, 0.9983, 0.3443], ["Si", 0.5014, 0.7501, 0.3443], ["Si", 0.7505, 0.4982, 0.3457], ["Si", 0.125, 0.125, 0.3003], ["Si", 0.375, 0.375, 0.3003], ["Si", 0.125, 0.625, 0.3003], ["Si", 0.375, 0.875, 0.3003], ["Si", 0.625, 0.125, 0.3003], ["Si", 0.875, 0.375, 0.3003], ["Si", 0.625, 0.625, 0.3003], ["Si", 0.875, 0.875, 0.3003], ["Si", 0.0, 0.0, 0.2574], ["Si", 0.25, 0.25, 0.2574], ["Si", 0.0, 0.5, 0.2574], ["Si", 0.25, 0.75, 0.2574], ["Si", 0.5, 0.0, 0.2574], ["Si", 0.75, 0.25, 0.2574], ["Si", 0.5, 0.5, 0.2574], ["Si", 0.75, 0.75, 0.2574], ["Si", 0.125, 0.375, 0.2145], ["Si", 0.375, 0.125, 0.2145], ["Si", 0.125, 0.875, 0.2145], ["Si", 0.375, 0.625, 0.2145], ["Si", 0.625, 0.375, 0.2145], ["Si", 0.875, 0.125, 0.2145], ["Si", 0.625, 0.875, 0.2145], ["Si", 0.875, 0.625, 0.2145], ["Si", 0.0, 0.25, 0.1716], ["Si", 0.25, 0.0, 0.1716], ["Si", 0.0, 0.75, 0.1716], ["Si", 0.25, 0.5, 0.1716], ["Si", 0.5, 0.25, 0.1716], ["Si", 0.75, 0.0, 0.1716], ["Si", 0.5, 0.75, 0.1716], ["Si", 0.75, 0.5, 0.1716], ["Si", 0.125, 0.125, 0.1287], ["Si", 0.375, 0.375, 0.1287], ["Si", 0.125, 0.625, 0.1287], ["Si", 0.375, 0.875, 0.1287], ["Si", 0.625, 0.125, 0.1287], ["Si", 0.875, 0.375, 0.1287], ["Si", 0.625, 0.625, 0.1287], ["Si", 0.875, 0.875, 0.1287], ["Si", 0.0027, 0.9942, 0.0824], ["Si", 0.2435, 0.2586, 0.083], ["Si", 0.994, 0.5036, 0.0898], ["Si", 0.2505, 0.7486, 0.0869], ["Si", 0.4933, 0.0079, 0.0858], ["Si", 0.7465, 0.2526, 0.0828], ["Si", 0.5062, 0.4982, 0.086], ["Si", 0.7507, 0.75, 0.0865], ["Si", 0.1045, 0.3922, 0.0417], ["Si", 0.3689, 0.1331, 0.0398], ["Si", 0.1256, 0.8521, 0.0388], ["Si", 0.3882, 0.634, 0.0468], ["Si", 0.6189, 0.3814, 0.0368], ["Si", 0.8791, 0.1288, 0.0406], ["Si", 0.6214, 0.8757, 0.0476], ["Si", 0.8771, 0.6218, 0.0452], ["Si", 0.9657, 0.2876, 0.9972], ["Si", 0.2663, 0.9754, 0.0022], ["Si", 0.0434, 0.6671, 0.9994], ["Si", 0.297, 0.5285, 0.9931], ["Si", 0.4614, 0.2848, 0.9943], ["Si", 0.7324, 0.0066, 0.0064], ["Si", 0.4798, 0.7793, 0.0026], ["Si", 0.7666, 0.503, 0.9982], ["O", 0.3469, 0.2686, 0.8303], ["O", 0.5273, 0.7189, 0.958], ["O", 0.182, 0.2647, 0.6548], ["Zr", 0.4602, 0.3062, 0.8781], ["Zr", 0.8577, 0.9681, 0.6915], ["O", 0.7454, 0.6015, 0.9604], ["O", 0.4467, 0.2753, 0.6544], ["O", 0.4458, 0.936, 0.7331], ["O", 0.9106, 0.1377, 0.8376], ["O", 0.8369, 0.3693, 0.8544], ["O", 0.214, 0.2265, 0.4741], ["Zr", 0.6317, 0.6265, 0.5106], ["O", 0.8847, 0.8804, 0.4436], ["O", 0.373, 0.3845, 0.4434], ["Zr", 0.5869, 0.1566, 0.6262], ["Zr", 0.113, 0.16, 0.5207], ["Zr", 0.8736, 0.9491, 0.8526], ["O", 0.3953, 0.7398, 0.6202], ["Zr", 0.8959, 0.7558, 0.7761], ["O", 0.2745, 0.7942, 0.4727], ["O", 0.9798, 0.0392, 0.9071], ["O", 0.6503, 0.4138, 0.6146], ["O", 0.245, 0.7894, 0.7703], ["O", 0.7525, 0.0787, 0.6448], ["Zr", 0.1969, 0.606, 0.7674], ["O", 0.9886, 0.9931, 0.6445], ["Ge", 0.8767, 0.3619, 0.4993], ["O", 0.2124, 0.0225, 0.8698], ["O", 0.5388, 0.4066, 0.7272], ["O", 0.8789, 0.1253, 0.7232], ["Zr", 0.6286, 0.0974, 0.9274], ["O", 0.6111, 0.3219, 0.8409], ["O", 0.5538, 0.5399, 0.4643], ["O", 0.2842, 0.9979, 0.7988], ["Zr", 0.8759, 0.1064, 0.5942], ["Zr", 0.9573, 0.463, 0.8114], ["O", 0.1448, 0.5252, 0.0083], ["Zr", 0.7065, 0.7686, 0.93], ["O", 0.9476, 0.254, 0.621], ["O", 0.3404, 0.9143, 0.5479], ["O", 0.157, 0.664, 0.8358], ["Ge", 0.3967, 0.8598, 0.4991], ["O", 0.7659, 0.9306, 0.9635], ["O", 0.0055, 0.5925, 0.7669], ["Zr", 0.6845, 0.5107, 0.8533], ["O", 0.1993, 0.031, 0.9601], ["O", 0.208, 0.6192, 0.701], ["Zr", 0.1664, 0.1847, 0.7146], ["O", 0.5961, 0.9151, 0.9069], ["O", 0.3456, 0.3874, 0.9899], ["O", 0.5282, 0.6805, 0.7232], ["O", 0.983, 0.4607, 0.4765], ["O", 0.629, 0.1197, 0.7777], ["O", 0.5405, 0.9586, 0.6106], ["O", 0.6427, 0.1063, 0.4379], ["Ge", 0.7591, 0.4582, 0.6531], ["O", 0.0198, 0.6633, 0.9498], ["O", 0.1981, 0.0035, 0.7122], ["O", 0.8635, 0.7988, 0.8952], ["Ge", 0.1155, 0.9408, 0.6134], ["Zr", 0.6073, 0.3334, 0.5476], ["O", 0.6163, 0.5468, 0.798], ["Zr", 0.7428, 0.2096, 0.8186], ["O", 0.1256, 0.6263, 0.4444], ["Zr", 0.2244, 0.6324, 0.6413], ["O", 0.2163, 0.2534, 0.5632], ["O", 0.6415, 0.716, 0.5816], ["O", 0.3699, 0.5059, 0.6256], ["Ge", 0.5142, 0.5461, 0.7556], ["O", 0.6875, 0.9092, 0.7231], ["Ge", 0.4679, 0.2745, 0.709], ["O", 0.0263, 0.2523, 0.9526], ["O", 0.7827, 0.862, 0.8084], ["O", 0.0456, 0.0379, 0.4767], ["O", 0.3338, 0.2322, 0.7341], ["O", 0.4915, 0.1181, 0.882], ["O", 0.6639, 0.5914, 0.663], ["O", 0.51, 0.7575, 0.511], ["Ge", 0.6733, 0.7267, 0.7015], ["O", 0.0186, 0.8498, 0.8284], ["O", 0.497, 0.2536, 0.945], ["O", 0.5445, 0.4719, 0.896], ["Ge", 0.0306, 0.3706, 0.6452], ["Zr", 0.2302, 0.8383, 0.8394], ["Ge", 0.548, 0.9695, 0.8516], ["Zr", 0.2093, 0.1616, 0.8228], ["O", 0.7825, 0.6705, 0.7349], ["O", 0.4551, 0.9844, 0.4719], ["O", 0.5274, 0.5082, 0.5533], ["O", 0.0406, 0.4941, 0.8783], ["O", 0.6303, 0.6745, 0.8815], ["O", 0.794, 0.9375, 0.5763], ["O", 0.8475, 0.3364, 0.7738], ["Zr", 0.5339, 0.5792, 0.6111], ["O", 0.7516, 0.3348, 0.6889], ["O", 0.7036, 0.0558, 0.8565], ["O", 0.9121, 0.4934, 0.6451], ["O", 0.3737, 0.7546, 0.8662], ["O", 0.7561, 0.7098, 0.4766], ["O", 0.1484, 0.4386, 0.8056], ["Zr", 0.4389, 0.6294, 0.9049], ["O", 0.7091, 0.1967, 0.5776], ["O", 0.0594, 0.0299, 0.5699], ["O", 0.1298, 0.78, 0.6181], ["O", 0.4721, 0.2436, 0.5806], ["Ge", 0.8701, 0.2841, 0.722], ["Ge", 0.1809, 0.4269, 0.861], ["Zr", 0.9393, 0.2332, 0.8968], ["O", 0.5639, 0.1391, 0.6985], ["O", 0.8606, 0.391, 0.9849], ["Ge", 0.6871, 0.8566, 0.6037], ["O", 0.3658, 0.5429, 0.7742], ["O", 0.9513, 0.8658, 0.7301], ["O", 0.3077, 0.6046, 0.9504], ["Ge", 0.5811, 0.0211, 0.7384], ["O", 0.7386, 0.8186, 0.6562], ["O", 0.0169, 0.3328, 0.7029], ["Ge", 0.2926, 0.9321, 0.7485], ["Zr", 0.3028, 0.3248, 0.6101], ["O", 0.107, 0.1946, 0.7724], ["O", 0.6244, 0.102, 0.9911], ["O", 0.1214, 0.2729, 0.8684], ["Ge", 0.3863, 0.8921, 0.6002], ["O", 0.5897, 0.2804, 0.4892], ["O", 0.8141, 0.2736, 0.4581], ["O", 0.2731, 0.9843, 0.6248], ["O", 0.3786, 0.8833, 0.9882], ["O", 0.1414, 0.4697, 0.6211], ["Ge", 0.1272, 0.9821, 0.9146], ["O", 0.7607, 0.4453, 0.5258], ["O", 0.7731, 0.205, 0.9189], ["Zr", 0.015, 0.6873, 0.8838], ["O", 0.9508, 0.2483, 0.5309], ["O", 0.8659, 0.6088, 0.8357], ["O", 0.1407, 0.8237, 0.9022], ["O", 0.3218, 0.458, 0.8829]]}, "structure_after_r2scan": {"lattice_angstrom": [[10.88, 0.0, 0.0], [0.0, 10.88, 0.0], [0.0, 0.0, 31.704]], "sites_fractional": [["Si", 0.988, 0.9867, 0.4341], ["Si", 0.2781, 0.2765, 0.4303], ["Si", 0.0295, 0.5209, 0.4301], ["Si", 0.2268, 0.7337, 0.4288], ["Si", 0.5278, 0.0204, 0.4258], ["Si", 0.6728, 0.2525, 0.4457], ["Si", 0.4803, 0.484, 0.4261], ["Si", 0.791, 0.7707, 0.4307], ["Si", 0.1314, 0.3762, 0.3876], ["Si", 0.3798, 0.1295, 0.3872], ["Si", 0.123, 0.8804, 0.3861], ["Si", 0.3727, 0.63, 0.386], ["Si", 0.6216, 0.3717, 0.3854], ["Si", 0.8923, 0.1118, 0.3832], ["Si", 0.6318, 0.866, 0.3893], ["Si", 0.8837, 0.6242, 0.3873], ["Si", 0.0036, 0.2544, 0.3442], ["Si", 0.2529, 0.0034, 0.3443], ["Si", 0.0018, 0.7512, 0.3428], ["Si", 0.2507, 0.5014, 0.343], ["Si", 0.4995, 0.2496, 0.3419], ["Si", 0.749, 0.9977, 0.3443], ["Si", 0.5026, 0.7511, 0.3441], ["Si", 0.7526, 0.5004, 0.3451], ["Si", 0.125, 0.125, 0.3003], ["Si", 0.375, 0.375, 0.3003], ["Si", 0.125, 0.625, 0.3003], ["Si", 0.375, 0.875, 0.3003], ["Si", 0.625, 0.125, 0.3003], ["Si", 0.875, 0.375, 0.3003], ["Si", 0.625, 0.625, 0.3003], ["Si", 0.875, 0.875, 0.3003], ["Si", 0.0, 0.0, 0.2574], ["Si", 0.25, 0.25, 0.2574], ["Si", 0.0, 0.5, 0.2574], ["Si", 0.25, 0.75, 0.2574], ["Si", 0.5, 0.0, 0.2574], ["Si", 0.75, 0.25, 0.2574], ["Si", 0.5, 0.5, 0.2574], ["Si", 0.75, 0.75, 0.2574], ["Si", 0.125, 0.375, 0.2145], ["Si", 0.375, 0.125, 0.2145], ["Si", 0.125, 0.875, 0.2145], ["Si", 0.375, 0.625, 0.2145], ["Si", 0.625, 0.375, 0.2145], ["Si", 0.875, 0.125, 0.2145], ["Si", 0.625, 0.875, 0.2145], ["Si", 0.875, 0.625, 0.2145], ["Si", 0.0, 0.25, 0.1716], ["Si", 0.25, 0.0, 0.1716], ["Si", 0.0, 0.75, 0.1716], ["Si", 0.25, 0.5, 0.1716], ["Si", 0.5, 0.25, 0.1716], ["Si", 0.75, 0.0, 0.1716], ["Si", 0.5, 0.75, 0.1716], ["Si", 0.75, 0.5, 0.1716], ["Si", 0.125, 0.125, 0.1287], ["Si", 0.375, 0.375, 0.1287], ["Si", 0.125, 0.625, 0.1287], ["Si", 0.375, 0.875, 0.1287], ["Si", 0.625, 0.125, 0.1287], ["Si", 0.875, 0.375, 0.1287], ["Si", 0.625, 0.625, 0.1287], ["Si", 0.875, 0.875, 0.1287], ["Si", 0.0026, 0.9942, 0.0826], ["Si", 0.244, 0.259, 0.0829], ["Si", 0.9933, 0.5038, 0.0897], ["Si", 0.2494, 0.7492, 0.0869], ["Si", 0.4929, 0.0083, 0.086], ["Si", 0.7468, 0.2513, 0.0825], ["Si", 0.5064, 0.4977, 0.0859], ["Si", 0.75, 0.7504, 0.0868], ["Si", 0.1038, 0.391, 0.0418], ["Si", 0.3685, 0.1323, 0.0397], ["Si", 0.1242, 0.853, 0.0386], ["Si", 0.3868, 0.6337, 0.0474], ["Si", 0.618, 0.3789, 0.0365], ["Si", 0.8796, 0.1265, 0.0403], ["Si", 0.62, 0.8754, 0.0481], ["Si", 0.8736, 0.6211, 0.0452], ["Si", 0.9671, 0.2854, 0.9973], ["Si", 0.2659, 0.975, 0.0022], ["Si", 0.0387, 0.6696, 0.9999], ["Si", 0.2941, 0.5289, 0.9938], ["Si", 0.4579, 0.2856, 0.9949], ["Si", 0.7371, 0.9988, 0.0066], ["Si", 0.4779, 0.7795, 0.003], ["Si", 0.7666, 0.4984, 0.9983], ["O", 0.3422, 0.2648, 0.8288], ["O", 0.5266, 0.7181, 0.9588], ["O", 0.1801, 0.2569, 0.654], ["Zr", 0.4486, 0.3048, 0.8781], ["Zr", 0.872, 0.9516, 0.688], ["O", 0.7432, 0.5919, 0.9592], ["O", 0.446, 0.2825, 0.655], ["O", 0.4674, 0.9264, 0.7407], ["O", 0.9098, 0.1343, 0.8378], ["O", 0.833, 0.367, 0.8539], ["O", 0.2199, 0.2275, 0.4736], ["Zr", 0.6408, 0.6263, 0.5112], ["O", 0.8839, 0.8829, 0.4431], ["O", 0.3758, 0.3866, 0.4422], ["Zr", 0.6025, 0.1759, 0.6268], ["Zr", 0.121, 0.1605, 0.5211], ["Zr", 0.8731, 0.947, 0.8519], ["O", 0.404, 0.7428, 0.6181], ["Zr", 0.8644, 0.7388, 0.7701], ["O", 0.2795, 0.7962, 0.472], ["O", 0.9789, 0.0369, 0.9082], ["O", 0.6554, 0.3786, 0.6155], ["O", 0.2628, 0.7811, 0.7726], ["O", 0.765, 0.0878, 0.6406], ["Zr", 0.1887, 0.6055, 0.768], ["O", 0.021, 0.0102, 0.6479], ["Ge", 0.8811, 0.3618, 0.4985], ["O", 0.2074, 0.0241, 0.8696], ["O", 0.5277, 0.3722, 0.7364], ["O", 0.9237, 0.1227, 0.7158], ["Zr", 0.6234, 0.1064, 0.9258], ["O", 0.6075, 0.3137, 0.8459], ["O", 0.5587, 0.5374, 0.4651], ["O", 0.2827, 0.9952, 0.799], ["Zr", 0.88, 0.1126, 0.59], ["Zr", 0.9459, 0.4622, 0.8102], ["O", 0.1411, 0.5254, 0.0081], ["Zr", 0.7072, 0.764, 0.9317], ["O", 0.9537, 0.2591, 0.6172], ["O", 0.354, 0.9106, 0.5469], ["O", 0.1546, 0.6636, 0.8351], ["Ge", 0.4054, 0.8603, 0.4976], ["O", 0.78, 0.9043, 0.9695], ["O", 0.996, 0.5912, 0.7653], ["Zr", 0.6776, 0.5063, 0.856], ["O", 0.2015, 0.0334, 0.96], ["O", 0.2062, 0.6223, 0.7013], ["Zr", 0.1437, 0.1514, 0.7094], ["O", 0.6027, 0.9189, 0.91], ["O", 0.3423, 0.3873, 0.99], ["O", 0.4948, 0.6343, 0.7257], ["O", 0.9853, 0.463, 0.4754], ["O", 0.6312, 0.1317, 0.7766], ["O", 0.5576, 0.9605, 0.6082], ["O", 0.6484, 0.1076, 0.4353], ["Ge", 0.7575, 0.443, 0.6531], ["O", 0.0145, 0.6647, 0.9505], ["O", 0.2144, 0.9779, 0.7108], ["O", 0.8577, 0.7947, 0.8937], ["Ge", 0.1326, 0.9482, 0.6138], ["Zr", 0.6083, 0.3299, 0.5463], ["O", 0.5939, 0.5298, 0.8031], ["Zr", 0.7403, 0.209, 0.8201], ["O", 0.1282, 0.6286, 0.4435], ["Zr", 0.2271, 0.6353, 0.6421], ["O", 0.2216, 0.2574, 0.5627], ["O", 0.6504, 0.7229, 0.5802], ["O", 0.3706, 0.5111, 0.6223], ["Ge", 0.4908, 0.5152, 0.7609], ["O", 0.7173, 0.9426, 0.7227], ["Ge", 0.4526, 0.2569, 0.7097], ["O", 0.0282, 0.2508, 0.9526], ["O", 0.7878, 0.8687, 0.8061], ["O", 0.0487, 0.0404, 0.4755], ["O", 0.3157, 0.2066, 0.7296], ["O", 0.4829, 0.1153, 0.8819], ["O", 0.6566, 0.5684, 0.6608], ["O", 0.5217, 0.7582, 0.5056], ["Ge", 0.6193, 0.723, 0.6998], ["O", 0.0273, 0.8538, 0.8358], ["O", 0.4925, 0.2526, 0.9455], ["O", 0.5339, 0.4691, 0.8975], ["Ge", 0.0312, 0.3709, 0.6457], ["Zr", 0.2292, 0.8394, 0.8394], ["Ge", 0.5452, 0.9636, 0.8545], ["Zr", 0.203, 0.1597, 0.8211], ["O", 0.7398, 0.6686, 0.7371], ["O", 0.4579, 0.9881, 0.4704], ["O", 0.5446, 0.5109, 0.5553], ["O", 0.032, 0.5008, 0.8769], ["O", 0.6245, 0.6718, 0.883], ["O", 0.801, 0.9482, 0.5677], ["O", 0.851, 0.3235, 0.7731], ["Zr", 0.5359, 0.5909, 0.6119], ["O", 0.7542, 0.321, 0.6901], ["O", 0.6994, 0.0555, 0.8571], ["O", 0.9077, 0.4866, 0.6443], ["O", 0.3701, 0.7542, 0.8673], ["O", 0.7654, 0.7047, 0.4756], ["O", 0.1328, 0.4357, 0.8048], ["Zr", 0.4349, 0.6297, 0.9058], ["O", 0.714, 0.1923, 0.5709], ["O", 0.0701, 0.0305, 0.5695], ["O", 0.1428, 0.7877, 0.6183], ["O", 0.4757, 0.2443, 0.5806], ["Ge", 0.8802, 0.2751, 0.7211], ["Ge", 0.171, 0.431, 0.8597], ["Zr", 0.9405, 0.229, 0.8974], ["O", 0.5555, 0.1305, 0.6958], ["O", 0.861, 0.3871, 0.9847], ["Ge", 0.7086, 0.8642, 0.6007], ["O", 0.34, 0.5104, 0.7784], ["O", 0.9523, 0.8408, 0.7274], ["O", 0.3035, 0.6048, 0.951], ["Ge", 0.594, 0.0265, 0.7377], ["O", 0.7915, 0.8343, 0.6456], ["O", 0.0203, 0.3414, 0.7026], ["Ge", 0.3093, 0.9235, 0.7503], ["Zr", 0.3033, 0.3263, 0.6117], ["O", 0.1079, 0.1786, 0.7689], ["O", 0.6304, 0.0918, 0.9884], ["O", 0.1161, 0.2756, 0.8672], ["Ge", 0.4054, 0.8967, 0.5992], ["O", 0.5908, 0.2804, 0.4869], ["O", 0.8179, 0.2751, 0.4566], ["O", 0.2913, 0.9911, 0.6222], ["O", 0.3775, 0.8828, 0.9877], ["O", 0.144, 0.4707, 0.6237], ["Ge", 0.1268, 0.9802, 0.9153], ["O", 0.7647, 0.4426, 0.5248], ["O", 0.7727, 0.2079, 0.9185], ["Zr", 0.0158, 0.6949, 0.8842], ["O", 0.9584, 0.2486, 0.5287], ["O", 0.8472, 0.6054, 0.8315], ["O", 0.1463, 0.8214, 0.9055], ["O", 0.3129, 0.4583, 0.8815]]}, "definitions": "The barrier for holes is the channel's valence edge less the insulator's, and that for electrons is the insulator's conduction edge less the channel's. By our own rule, the glass's valence edge passes over one filled level for every 20 anions, which in oxides usually puts it 0.2 to 0.7 eV under the highest, and with nitrogen can put it further. Its conduction edge passes over up to as many empty levels that are spread over fewer than ten atoms.", "run_times": ["r²SCAN and HSE06 on the channel's crystal in our DFT code (8 atoms): 26 s on 16 vCPUs (Intel Xeon).", "melt, quench and vibrations of the glass with PET-MAD, 6 runs (105 atoms): 1,960 to 2,184 s each on 4 vCPUs (AMD EPYC).", "r²SCAN relaxation of the glass in our DFT code, 6 runs (105 atoms): 187 to 581 s each on 16 vCPUs (AMD EPYC, Intel Xeon).", "levels of the glass in our DFT code, once with HSE06 and twice with dielectric-dependent PBE0, 6 runs (105 atoms): 316 to 490 s each on 16 vCPUs (AMD EPYC).", "melt and quench of the insulator on the channel with PET-MAD, 10 runs (224 atoms): 482 to 1,218 s each on 16 vCPUs (AMD EPYC, Intel Xeon).", "r²SCAN relaxation of the stack in our DFT code, 10 runs (224 atoms): 126 to 474 s each on 16 vCPUs (AMD EPYC, Intel Xeon)."]}